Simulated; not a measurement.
{"formula": "CaIn3Bi2", "space_group": "C2/c", "property": "relaxed structure and formation energy", "method": {"name": "r²SCAN+rVV10", "program": "dft"}, "notes": ["The values with spin–orbit coupling rest on a further run, with no atom moved. All the others leave it out.", "The hull is built from a list of measured and predicted phases of these elements, in the same method. Most of those were relaxed by a learned potential and then loosely by DFT, which in a few left the potential's cell as it was.", "Without spin–orbit coupling, which lowers free atoms of Tl, Pb, Bi and Po, the cohesive energy is too high.", "The states at the Fermi level are averaged over about 0.1 eV.", "A label such as In1 counts that element's sites, in the structure's order.", "The formation energy is relative to fcc Ca, fcc In and rhombohedral Bi.", "Our list of phases has no other structure of this formula, so none was compared."], "values": {"formation_energy_eV_per_atom": -0.283, "energy_above_hull_meV_per_atom": 66, "cohesive_energy_eV_per_atom": 2.82, "band_gap_eV": 0.0, "states_at_fermi_level_per_eV_per_atom": 0.32, "unenhanced_sommerfeld_coefficient_mJ_per_K2_per_mol_of_atoms": 0.76, "density_g_per_cm3": 7.73, "volume_Å3_per_atom": 28.72, "magnetic_order": "none", "formation_energy_with_spin_orbit_eV_per_atom": -0.277, "band_gap_with_spin_orbit_eV": 0.0, "states_at_fermi_level_with_spin_orbit_per_eV_per_atom": 0.35, "dimensions_of_bonding": 3, "is_polar": false, "nearest_neighbours_Å": {"In–Bi": 3.08, "In–In": 3.27, "Ca–In": 3.32}, "neighbours": {"Ca": "6 In (1 at 3.32, 1 at 3.33 and 4 at 3.37 Å) and 4 Bi (2 at 3.36 and 2 at 3.38 Å)", "In1": "4 In (2 at 3.27 and 2 at 3.35 Å), 2 Ca at 3.32 and 3.33 Å and 4 Bi (2 at 3.39 and 2 at 3.46 Å)", "In2": "4 Bi at 3.08 to 3.33 Å, 3 In (1 at 3.27, 1 at 3.35 and 1 at 3.42 Å) and 2 Ca at 3.37 Å", "Bi": "6 In at 3.08 to 3.46 Å, 2 Ca at 3.36 and 3.38 Å and 1 Bi at 3.64 Å"}, "lowest_mixture_of_other_formulas": [{"formula": "Ca5In2Bi6", "space_group": "Pbam", "share_of_atoms": 0.433, "formation_energy_eV_per_atom": -0.781, "structure_is_by_analogy": true}, {"formula": "In", "share_of_atoms": 0.3}, {"formula": "InBi", "space_group": "F-43m", "share_of_atoms": 0.267, "formation_energy_eV_per_atom": -0.04, "structure_is_from": "the Materials Project"}], "energy_above_that_mixture_meV_per_atom": 66}, "structure": {"cell": {"a": 12.053, "b": 6.645, "c": 9.349, "beta": 113.01}, "sites": [["Ca", "4e", 0, 0.2412, 0.25], ["In", "4e", 0, 0.7407, 0.25], ["In", "8f", 0.1542, 0.493, 0.0746], ["Bi", "8f", 0.1638, 0.0072, 0.5845]], "relaxed_in": "r²SCAN+rVV10", "before_relaxation": {"source": "a calculated one from the Alexandria database", "space_group": "C2/c", "cell": {"a": 11.93, "b": 6.726, "c": 9.833, "beta": 114.56}, "sites": [["Ca", "4e", 0, 0.2422, 0.25], ["In", "4e", 0, 0.7397, 0.25], ["In", "8f", 0.1548, 0.4913, 0.0744], ["Bi", "8f", 0.1595, 0.0076, 0.5833]]}}, "notes_on_the_results": {"notes": ["DFT reaches this structure both by itself and after a learned potential has taken the relaxation's first steps. No distortion of lower symmetry was looked for, except any that an order of spins or orbitals brings, so the crystal may be unstable against one.", "The InBi in the mixture lies 13 meV per atom below a measured form, which is in space group P4/nmm (COD 9008957).", "No moments survive from a start with parallel spins."], "on_the_method": {"known_error": "On compounds with a large volume per atom in our tests, it missed measured formation enthalpies by 0.06 eV per atom and volumes by 1.7% on average. Its competing phases and elements may have used any of our builds. Put on one zero, their energies agreed within 0.13 meV per atom in nine of ten, but about one magnetic run in fifty ended in another state."}}, "run_times": {"relaxation_and_ground_state": ["The learned potential PET-MAD, first guess at the structure, which DFT may not use (12 atoms): 12 s on 4 vCPUs (AMD EPYC).", "r²SCAN+rVV10 single point, 2 runs (12 atoms, 30 k-points, spin-polarised): 20 s each on 4 vCPUs (AMD EPYC).", "r²SCAN+rVV10 single point, 3 runs (12 atoms): from 10 s (108 k-points, light settings) to 14 s (240 k-points) on 16 vCPUs (AMD EPYC), summing to 35 s.", "r²SCAN+rVV10 relaxation, 4 runs (12 atoms): from 13 s (48 k-points, 5 steps) to 31 s (120 k-points, 11 steps) on 16 vCPUs (AMD EPYC), summing to 82 s.", "r²SCAN+rVV10 single point with band energies (12 atoms, 144 k-points, bands at 187 k-points): 18 s on 16 vCPUs (AMD EPYC).", "r²SCAN+rVV10 single point with density of states (12 atoms, 60 k-points, 480-point k-mesh for the density of states): 17 s on 16 vCPUs (AMD EPYC).", "r²SCAN+rVV10+SOC single point with density of states (12 atoms, 60 k-points, 480-point k-mesh for the density of states): 55 s on 16 vCPUs (AMD EPYC).", "Together these used 59 vCPU-minutes."]}}